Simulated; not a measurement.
{"formula": "NdCo2B2", "space_group": "P2_1/c", "property": "magnetic ground state among collinear orders", "method": {"name": "r²SCAN", "program": "our DFT code", "known_error": "On metals of V to Ni other than oxides and halides in our tests, it told rightly whether a magnet has a net moment or is an antiferromagnet in 82 of 96, made strong magnets' net moments 14% too large on average, and gave moments to 13 of 22 that have no magnetic order. Its competing phases and elements may have used any of our builds. Put on one zero, their energies agreed within 0.13 meV per atom in nine of ten, but about one magnetic run in fifty ended in another state."}, "notes": ["A measured crystal that otherwise matches it is reported with a distortion to a lower symmetry, which the calculated one lacks.", "A real form can lie above another if it is made at high pressure or temperature. DFT can also misrank two forms, as r²SCAN puts rutile above anatase, and hcp Co above bcc.", "Nd is calculated as trivalent, with its 4f electrons held in the core, so their moment and levels are left out. Its PAW file is pslibrary's, regenerated with an added f projector that was set by agreement with VASP.", "r²SCAN puts the magnetic metals Cr, Fe and Co too low in energy beside many of their compounds, so one that has been made can seem unstable, most of all where that element is among its competing phases."], "caution": "Some of these results are doubtful; see the notes after them.", "values": {"magnetic_order_without_4f_moments": "none", "kind_of_order_is_decided_in_this_method": true, "net_moment_without_4f_moments_μB_per_formula_unit": 0.0}, "structure": {"cell": {"a": 6.741, "b": 5.75, "c": 6.443, "beta": 92.83}, "sites": [["Nd", "4e", 0.2461, 0.1216, 0.4895], ["Co", "4e", 0.1338, 0.6748, 0.3107], ["Co", "4e", 0.3821, 0.6046, 0.6119], ["B", "4e", 0.0728, 0.5674, 0.6035], ["B", "4e", 0.4256, 0.6441, 0.3145]], "relaxed_in": "r²SCAN", "starting_structure": "a measured one from the Crystallography Open Database"}, "ground_state": {"method": "r²SCAN", "program": "our DFT code", "energy_above_hull_meV_per_atom": 57}, "notes_on_the_results": {"notes": ["The crystal's relaxation began in space group P-1 with 20 atoms in the primitive cell, and ended within 0.03 Å of the higher symmetry of space group P2_1/c.", "The crystal lies 57 meV per atom above another structure of this formula, one from the Materials Project in space group I4/mmm.", "No lower state came from starting with parallel or opposed spins."]}}